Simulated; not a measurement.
{"formula": "LaP", "space_group": "Fm-3m", "property": "relaxed structure and ground state", "method": {"name": "r²SCANh", "program": "dft", "in_general": "The crystal is relaxed with density functional theory in a plane-wave PAW code, using r²SCANh, a hybrid of r²SCAN with a tenth of exact exchange, with spin. DFT starts from a learned potential's guess (PET-MAD or PET-OMat) where that lies near the starting structure, and from the starting structure too where the guess goes far. A few collinear magnetic orders are tried wherever a moment survives, and the relaxation keeps the starting symmetry unless such an order lowers it. All this is at 0 K, for perfectly ordered crystals, without zero-point energy, spin–orbit coupling, a Hubbard U or long-range dispersion forces. Here r²SCAN relaxes each crystal first and searches its magnetic orders. r²SCANh then relaxes it again on a coarser k-mesh, and its energy is corrected to the usual mesh by the change that r²SCAN shows between the two. That leaves an error of about 2 meV per atom in an insulator, and up to 20 in a metal. Where both functionals give a crystal no moments and a gap of over 0.15 eV, and r²SCAN shows that the coarser mesh displaces its structure, that is corrected in the same way."}, "values": {"volume_Å3_per_atom": 28.02, "density_g_per_cm3": 5.03, "formation_energy_eV_per_atom": -1.886, "band_gap_eV": 0.4, "least_direct_gap_eV": 0.71, "magnetic_order": "none"}, "structure": {"cell": {"a": 6.074}, "sites": [["La", "4a", 0, 0, 0], ["P", "4b", 0.5, 0.5, 0.5]], "relaxed_in": "r²SCANh", "starting_structure": "a measured one from the Crystallography Open Database", "before_relaxation": {"space_group": "Fm-3m", "cell": {"a": 6.025}, "sites": [["La", "4a", 0, 0, 0], ["P", "4b", 0.5, 0.5, 0.5]]}}, "measured": ["Measured at an unlisted temperature: a = 6.025 Å (Meng and Ren, Journal of Solid State Chemistry 95, 346, 1991; COD 1538844). The relaxed volume is 2.5% larger."], "notes_on_the_results": {"notes": ["Relaxed LaP: space group Fm-3m, 2 atoms in the primitive cell, 28.02 Å³ per atom, 5.03 g/cm³", "Neighbours: La has 6 P at 3.04 Å [LaP₆ octahedron]. P has 6 La at 3.04 Å.", "Formation energy: −1.886 eV per atom, from double hcp La (space group P6_3/mmc) and black P (space group Cmce; measured enthalpies usually start from red P or else from white P, which lies higher).", "Magnetism: no moments.", "r²SCAN had relaxed the crystal to 27.98 Å³ per atom.", "Band gap (r²SCANh): 0.40 eV, indirect, from Γ to X. The least direct gap is 0.71 eV, at X. On this structure r²SCAN's gap is 0.11 eV, and its least direct gap is 0.35 eV."]}, "run_times": {"this_calculation": ["r²SCAN single point, 7 runs (2 atoms): from 1 s (6×6×6 k-mesh, spin-polarised, light settings) to 3 s (6×6×6 k-mesh, spin-polarised) on 4 vCPUs, summing to 11 s.", "r²SCAN relaxation (2 atoms, 12×12×12 k-mesh, 5 steps): 18 s on 4 vCPUs (Intel Xeon).", "r²SCANh relaxation (2 atoms, 5×5×5 k-mesh, 4 steps): 12 s on 16 vCPUs (Intel Xeon).", "r²SCAN single point with band energies, 3 runs (2 atoms, 7×7×7 k-mesh): from 1 s (bands at 84 k-points) to 1 s (bands at 4 k-points) on 4 vCPUs (AMD EPYC), summing to 3 s.", "r²SCANh single point (2 atoms, 7×7×7 k-mesh): 8 s on 16 vCPUs (Intel Xeon).", "r²SCANh single point with band energies, 4 runs (2 atoms, 7×7×7 k-mesh): from 13 s (bands at 1 k-point) to 37 s (bands at 4 k-points) on 16 vCPUs, summing to 1.9 min.", "Together these used 37 vCPU-minutes."]}}